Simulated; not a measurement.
{"formula": "ScCl3·6H2O", "space_group": "P2_1/c", "property": "refractive index and optical absorption", "method": {"name": "r²SCAN+rVV10 by independent particles, moved to HSE06's gap, without excitons, local fields, phonons or spin–orbit coupling", "program": "dft", "known_error": "In our tests on three crystals of molecules or rare-gas atoms the refractive index was 6 to 9% too high, partly because their relaxed cells are denser than the measured ones."}, "notes": ["The onsets rest on HSE06's gap, which is too narrow in such crystals, and leave out excitons, which lower a real edge and so take back much of that error, or reverse it. In our two tests, that gap lay 0.3 and 0.4 eV above the measured edge of absorption.", "Coordinates of k are in the reciprocal axes of the conventional cell.", "The remaining notes are on the crystal's structure and ground state.", "In a crystal of molecules, the gap in r²SCAN+rVV10 was typically 35 to 45% narrower than by G₀W₀ in our tests."], "structure": {"cell": {"a": 6.517, "b": 6.411, "c": 11.668, "beta": 97.75}, "sites": [["Sc", "2a", 0, 0, 0], ["O", "4e", 0.0882, 0.2188, 0.4245], ["O", "4e", 0.1885, 0.6666, 0.3969], ["O", "4e", 0.2092, 0.4957, 0.1952], ["H", "4e", -0.01, 0.1219, 0.379], ["H", "4e", 0.2226, 0.1494, 0.4438], ["H", "4e", 0.2071, 0.1568, 0.6967], ["H", "4e", 0.2123, 0.6063, 0.3212], ["H", "4e", 0.3091, 0.7504, 0.427], ["H", "4e", 0.3303, 0.5286, 0.1578], ["Cl", "2d", 0.5, 0, 0.5], ["Cl", "4e", 0.2866, 0.016, 0.1587]], "relaxed_in": "r²SCAN+rVV10", "starting_structure": "a measured one from the Crystallography Open Database"}, "values": {"refractive_index_at_long_wavelengths": 1.58, "electronic_permittivity": 2.51, "refractive_index_at_589_nm": 1.6, "refractive_index_at_589_nm_by_polarisation": {"at 36° from c": 1.56, "along b": 1.58, "at 44° from a": 1.66}, "birefringence_at_long_wavelengths": 0.095, "birefringence_at_589_nm": 0.105, "abbe_number": 49, "onset_of_direct_absorption_at_1_per_μm_eV": 6.22, "onset_above_band_gap_eV": 0.01, "onset_of_direct_absorption_at_10_per_μm_eV": 6.25, "direct_absorption_at_589_nm_per_μm": 0, "efficiency_of_an_ideal_solar_cell_0.5_μm_thick_by_direct_absorption_percent": 0.0}, "ground_state": {"method": "r²SCAN+rVV10", "program": "dft", "energy_above_hull_meV_per_atom": 0, "magnetic_order": "none"}, "notes_on_the_results": {"notes": ["Every transition is moved up by 1.24 eV, which makes the least direct gap 6.22 eV, as in HSE06. That is also its band gap, to within 0.02 eV.", "The transition across r²SCAN+rVV10's least direct gap, at the zone-boundary point k = (0.5, 0.5, −0.5), is weak: its Kane energy 2|p|²/m is 0.11 eV, as a mean over polarisations. Several states lie at each end, and the Kane energy is summed over those at one end. The first transition at that point whose mean Kane energy is 1 eV or more lies 0.20 eV higher. But absorption is strong just above that gap, so the transition across the least direct gap doesn't describe the edge.", "Some polarisation reaches 1 per μm at 6.22 eV, and at 6.38 eV all of them do, a spread of 0.16 eV. The first polarisation lies at 43° from a and the last at 41° from a, 84° apart.", "Up to 13 eV, the mean ε₂, smoothed by 0.1 eV, has peaks of 2.2 at 6.5 eV, 3.3 at 8.4 eV and 2.9 at 11.3 eV."]}, "run_times": {"this_property": ["HSE06 single point with band energies (44 atoms, 12 k-points, bands at 7 k-points): 29 s on 16 vCPUs (Intel Xeon).", "r²SCAN+rVV10 single point with independent-particle optics (44 atoms, 36 k-points, 18-point k-mesh for the optics, 203 bands, k·p interpolation between the k-points): 21 s on 16 vCPUs (Intel Xeon).", "r²SCAN+rVV10 single point with independent-particle optics (44 atoms, 36 k-points, 1 k-point for the optics, 85 empty bands): 23 s on 16 vCPUs (Intel Xeon).", "Together these used 19 vCPU-minutes."]}}